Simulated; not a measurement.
{"formula": "InAl7N8", "space_group": "Cm", "property": "band gap under pressure", "method": {"name": "r²SCAN, from cells of slightly less and more volume with the shape and atoms relaxed, at 0 K", "program": "dft", "known_error": "In our tests of r²SCAN on nine mostly stiff crystals without moments, the gap's dE/d ln V was on average 1.0 eV from the measured one and its dE/dP 7 meV per GPa, though a soft crystal's error per GPa can be many times that."}, "notes": ["The remaining notes are on the crystal's structure and ground state.", "The gap in r²SCAN is typically 20 to 30% too narrow, by our tests."], "structure": {"cell": {"a": 10.17, "b": 6.314, "c": 7.463, "beta": 132.77}, "sites": [["In", "2a", 0, 0, 0], ["Al", "2a", 0.0872, 0, 0.6678], ["Al", "2a", 0.5007, 0, 0.0077], ["Al", "2a", 0.5767, 0, 0.6676], ["Al", "4b", 0.2497, 0.2528, 0.5039], ["Al", "4b", 0.3372, 0.2498, 0.1753], ["N", "2a", 0.2086, 0, 0.0022], ["N", "2a", 0.277, 0, 0.6696], ["N", "2a", 0.6919, 0, 0.0059], ["N", "2a", 0.7505, 0, 0.6437], ["N", "4b", 0.0273, 0.2674, 0.1858], ["N", "4b", 0.4389, 0.2528, 0.5055]], "relaxed_in": "r²SCAN", "starting_structure": "an ordered model of a disordered alloy, made by putting other elements into a structure from the Materials Project or the Crystallography Open Database and relaxing it with the learned potential PET-OMat"}, "values": {"gap_slope_with_pressure_meV_per_GPa": 34.5, "gap_slope_with_log_volume_eV": -6.87, "least_direct_gap_slope_with_log_volume_eV": null, "hydrostatic_bulk_modulus_GPa": 199}, "ground_state": {"method": "r²SCAN", "program": "dft", "energy_above_hull_meV_per_atom": 46, "band_gap_eV": 3.78, "magnetic_order": "none"}, "notes_on_the_results": {"notes": ["With 2% less and more volume (steps of 0.02 in ln V), and the shape and atoms relaxed, the pressure changes by +4.14 and −3.83 GPa, which is a bulk modulus of 199 GPa. Each 1% of volume changes a by 0.35%, b by 0.34% and c by 0.34%, and the angles too.", "The r²SCAN gap changes by +137 meV when squeezed and by −138 meV when stretched, so dE/d ln V is −6.87 eV and dE/dP is 34.5 meV per GPa.", "The least direct gap is given no slope, since the cell folds the bands of a smaller one."]}, "run_times": {"this_property": ["r²SCAN relaxation in a fixed cell, 7 runs (16 atoms, 245 k-points): from 9 s (1 step) to 20 s (4 steps) on 16 vCPUs (AMD EPYC), summing to 1.7 min.", "r²SCAN single point with band energies, 2 runs (16 atoms, 63 k-points, bands at 63 k-points): 6 to 9 s each on 16 vCPUs (AMD EPYC).", "r²SCAN single point with band energies (16 atoms, 45 k-points, bands at 63 k-points): 10 s on 4 vCPUs (AMD EPYC).", "Together these used 31 vCPU-minutes."]}}